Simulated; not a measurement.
{"formula": "K2MnBr2F2", "space_group": "I4/mmm", "property": "relaxed structure and formation energy", "method": {"name": "r²SCAN+U (U = 1.7 eV on Mn)", "program": "dft", "known_error": "On oxides and halides with a U in our tests, it missed measured formation enthalpies by 0.03 eV per atom and volumes by 1% on average. Its competing phases and elements may have used any of our builds. Put on one zero, their energies agreed within 0.13 meV per atom in nine of ten, but about one magnetic run in fifty ended in another state."}, "notes": ["A learned potential took the relaxation's first steps, and DFT finished it. No distortion of lower symmetry was looked for, except any that an order of spins or orbitals brings, so the crystal may be unstable against one.", "The hull is built from a list of measured and predicted phases of these elements, in the same method. Most of those were relaxed by a learned potential and then loosely by DFT, which in a few left the potential's cell as it was.", "The energies of the metals with a U, and of O₂, F₂ and Cl₂, each have a shift that is fitted to measured formation enthalpies.", "In our tests on fluorides of Cr and Co, the method favoured the metal's higher valence by about 0.2 eV per metal atom, which bears on the energy above the hull.", "The formation energy is relative to bcc K, Mn's fitted energy, solid Br₂ and F₂'s fitted energy.", "Our list of phases has no other structure of this formula, so none was compared.", "Its gap is called direct or indirect in the zone of the magnetic cell, which is twice as large as the crystal's primitive cell and folds its bands.", "In our tests on five chlorides and bromides, the gap in r²SCAN with a U was up to 1.5 eV too narrow. We have tested no fluoride, whose gap may be several eV too narrow.", "r²SCAN+U can choose the wrong magnetic order, or give one to a crystal that really has none."], "values": {"formation_energy_eV_per_atom": -2.373, "energy_above_hull_meV_per_atom": 28, "band_gap_eV": 4.49, "gap_is_direct": false, "least_direct_gap_eV": 4.8, "density_g_per_cm3": 3.52, "volume_Å3_per_atom": 22.32, "magnetic_order": "antiferromagnetic", "kind_of_order_is_decided_in_this_method": true, "net_moment_μB_per_formula_unit": 0.0, "dimensions_of_bonding": 3, "is_polar": false, "nearest_neighbours_Å": {"Mn–F": 2.2, "Mn–Br": 2.65, "K–F": 2.93}, "neighbours": {"K": "4 F at 2.93 Å and 5 Br (4 at 3.19 and 1 at 3.48 Å)", "Mn": "4 F at 2.20 Å and 2 Br at 2.65 Å [MnF₄Br₂ octahedron]", "Br": "1 Mn at 2.65 Å and 5 K (4 at 3.19 and 1 at 3.48 Å)", "F": "2 Mn at 2.20 Å (180° apart) and 4 K at 2.93 Å"}, "shortest_distances_of_other_pairs_Å": {"K–Mn": 3.66, "K–K": 3.87}, "lowest_mixture_of_other_formulas": [{"formula": "KBr", "space_group": "Fm-3m", "share_of_atoms": 0.571, "formation_energy_eV_per_atom": -1.988, "structure_is_from": "the Materials Project"}, {"formula": "MnF2", "space_group": "P4_2/mnm", "share_of_atoms": 0.429, "formation_energy_eV_per_atom": -2.953, "structure_is_from": "the Materials Project"}], "energy_above_that_mixture_meV_per_atom": 28}, "structure": {"cell": {"a": 4.402, "c": 16.127}, "sites": [["K", "4e", 0, 0, 0.3801], ["Mn", "2a", 0, 0, 0], ["Br", "4e", 0, 0, 0.1645], ["F", "4c", 0, 0.5, 0]], "relaxed_in": "r²SCAN+U (U = 1.7 eV on Mn)", "before_relaxation": {"source": "a calculated one from the Alexandria database", "space_group": "I4/mmm", "cell": {"a": 4.47, "c": 16.537}, "sites": [["K", "4e", 0, 0, 0.3791], ["Mn", "2a", 0, 0, 0], ["Br", "4e", 0, 0, 0.1622], ["F", "4c", 0, 0.5, 0]]}}, "notes_on_the_results": {"notes": ["Through its 2 Br and 4 F, Mn shares corners with 4 Mn (Mn–F–Mn 180°). That count leaves out K.", "Occupations of the d shells' natural orbitals, out of 1 for each spin, with U = 1.7 eV on Mn: Mn, majority 1.00 × 3, 0.99 × 2 and minority 0.09, 0.07, 0.02 × 3."]}, "run_times": {"relaxation_and_ground_state": ["The learned potential PET-OMat, first guess at the structure, which DFT may not use (7 atoms): 10 s on 4 vCPUs (Intel Xeon).", "r²SCAN+U single point, 9 runs (spin-polarised): from 6 s (7 atoms, 75 k-points, light settings) to 16 s (7 atoms, 243 k-points) on 4 vCPUs (Intel Xeon), summing to 92 s.", "r²SCAN+U single point (14 atoms, 144 k-points, spin-polarised): 12 s on 16 vCPUs (Intel Xeon).", "r²SCAN+U relaxation (7 atoms, 75 k-points, spin-polarised, 5 steps): 13 s on 4 vCPUs (Intel Xeon).", "r²SCAN+U single point with band energies, 3 runs (14 atoms, 144 k-points, spin-polarised): from 11 s (bands at 7 k-points) to 18 s (bands at 64 k-points) on 16 vCPUs (Intel Xeon), summing to 42 s.", "Together these used 22 vCPU-minutes."]}}